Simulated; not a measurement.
{"formula": "Ta2Nb3In", "space_group": "P4/mmm", "property": "orbital make-up of the electronic states", "method": {"name": "r²SCAN, with Löwdin's projections of the states", "program": "our DFT code", "known_error": "In our tests on 61 crystals, our DFT code and VASP agreed within 0.05 eV on a centre and 1 point on a share nine times in ten, but another choice of orbitals often changes a share by 10 to 60% of itself, and typically moves a centre by 0.1 eV, or by 0.3 for an early metal's d and 0.7 for a metal's p."}, "notes": ["Our DFT code projects the states on free atoms' orbitals, made orthogonal by Löwdin's method, and our own script averages over energy, so counts and shares are approximate.", "A shell's centre is the mean energy of the middle 80% of its filled states, over all its element's atoms, and its marks are the means around their 10% and 90% points. Its count includes its share of the bonds, so a formally empty shell has one too.", "Energies are from the Fermi level, and states are counted down to −17 eV. A shell may have gaps between its marks, so its centre is a mean and needn't be a level. Weight in a distant band can pull a mark far out, and the centre too.", "Densities of states are of both spins, and are converged to about 5%, except beside narrow peaks and in dips. Those at the Fermi level are averaged over about 0.1 eV, so beside a steep edge they take in its tail.", "The rest of the states lies in shells that aren't named, such as most elements' outer s, or in no orbital, as between the atoms. Most metals' empty p shells aren't projected on, so their neighbours' counts and shares take in part of that weight.", "These states are calculated without spin–orbit coupling, which would split In 5p and Ta 5d."], "values": {"filled_shells": {"Ta 5d": {"electrons_per_atom": 4.0, "centre_eV": -1.68, "lower_mark_eV": -3.5, "upper_mark_eV": -0.4}, "Nb 4d": {"electrons_per_atom": 4.3, "centre_eV": -1.81, "lower_mark_eV": -3.9, "upper_mark_eV": -0.4}, "In 5s": {"electrons_per_atom": 1.0, "centre_eV": -6.34, "lower_mark_eV": -8.2, "upper_mark_eV": -2.9}, "In 5p": {"electrons_per_atom": 2.3, "centre_eV": -2.72, "lower_mark_eV": -6.0, "upper_mark_eV": -0.5}}, "states_at_the_fermi_level_per_eV_per_atom": 0.77, "mean_states_per_eV_per_atom_in_ranges_from_the_fermi_level": {"−1.5 to 0 eV": 1.23, "−0.3 to 0 eV": 0.9, "0 to 0.3 eV": 0.67, "0 to 1.5 eV": 0.72}, "shares_at_the_fermi_level_percent": {"Nb 4d": 47, "Ta 5d": 32, "In 5p": 7, "In 5s": 1, "the rest": 13}, "states_at_the_fermi_level_per_eV_per_atom_of_its_element": {"Ta 5d": 0.75, "Nb 4d": 0.72, "In 5s": 0.043, "In 5p": 0.34}}, "structure": {"cell": {"a": 3.413, "c": 9.554}, "sites": [["Ta", "2g", 0, 0, 0.1685], ["Nb", "1c", 0.5, 0.5, 0], ["Nb", "2h", 0.5, 0.5, 0.3232], ["In", "1b", 0, 0, 0.5]], "relaxed_in": "r²SCAN", "starting_structure": "a calculated one from the Alexandria database"}, "ground_state": {"method": "r²SCAN", "program": "our DFT code", "energy_above_hull_meV_per_atom": 29, "magnetic_order": "none"}, "notes_on_the_results": {"notes": ["Within 1.5 eV of the Fermi level the density of states, per eV and atom and averaged over about 0.1 eV, is highest (1.65) at −0.90 eV. It stays above half of that from −1.83 to −0.08 eV, which reaches beyond those 1.5 eV. Within 1.5 eV of the Fermi level it is lowest (0.56) at the upper end of that range."]}, "run_times": {"this_property": ["Our DFT code, r²SCAN single point with density of states (6 atoms, 400 k-points, 2,527-point k-mesh for the density of states): 25 s on 4 vCPUs (AMD EPYC)."]}}